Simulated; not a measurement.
{"formula": "La2CuAlSe5", "space_group": "Cmc2_1", "property": "spontaneous polarisation and its reversal", "method": {"name": "r²SCAN, by the Berry phase along a path from a relaxed non-polar structure, at 0 K", "program": "The DFT code, with our own scripts for that structure, the path, the branch and the barrier", "known_error": "In our tests on 22 ferroelectric phases, the polarisation at 0 K was typically 28% from the one measured at finite temperature and usually too high, by half or more in all five with barriers under 5 meV per atom. At worst it was 6.6 times the measured one in SrBi₂Ta₂O₉ and 3.5 times in Sn₂P₂S₆, or 1.9 and 2.3 times other published values, which we took up only after seeing those misses. No measurement tests the barrier or the field."}, "notes": ["The polarisation is the change from the reference, a non-polar structure halfway to the reversed crystal, on the one branch that the Berry phase follows over 7 points of a path from there to the crystal, which are interpolated and not relaxed. It is the charge that this route carries, and one that moves other atoms, or turns whole molecules, can give another size or the opposite sign.", "The reference was relaxed with its symmetry held, and is given with its own axes, origin and order of sites.", "The reference is the top of the path. Another route could be easier.", "The ideal field comes from the path's steepest slope of the energy against the polarisation, with the whole crystal turning over at once. Real crystals switch at far lower fields, by moving the walls between domains, if they don't break down first.", "Of three far references that were found, DFT was given only the two that a learned potential, PET-OMat, chose after relaxing each itself. No value here is the potential's.", "References were sought only in the crystal's primitive cell. An antipolar order that needs a larger cell wasn't tried, and could lie far lower, even below the crystal.", "The remaining notes are on the crystal's structure and ground state.", "r²SCAN puts Cu's and Ag's filled d levels too high, so such a compound's gap is typically 0.6 to 1.1 eV too narrow, and can close."], "caution": "Some of these results are doubtful; see the notes after them.", "values": {"spontaneous_polarisation_μC_per_cm2": 14.7, "switching_barrier_upper_bound_meV_per_atom": 56.3, "polar_well_depth_upper_bound_meV_per_atom": 56.3, "ideal_switching_field_upper_bound_MV_per_cm": 33.7, "its_components_along_the_axes_μC_per_cm2": {"c": 14.7}, "quanta_between_branches_μC_per_cm2": {"c": 42.7}, "shifts_along_the_polarisation_Å": {"La1": 0.24, "La2": 0.21, "Cu": -1.21, "Al": 0.48, "Se1": -0.45, "Se2": 0.33, "Se3": 0.31, "Se4": 0.18, "Se5": -0.37}, "reference_band_gap_eV": 0.62, "reference_energy_above_the_crystal_meV_per_atom": 56.3, "reference_structure": {"space_group": "Cmcm", "cell": {"a": 4.082, "b": 17.955, "c": 11.779}, "sites": [["La", "8f", 0, 0.3856, 0.0592], ["Cu", "4c", 0, 0.7313, 0.25], ["Al", "4c", 0, 0.1094, 0.25], ["Se", "4a", 0, 0, 0], ["Se", "4c", 0, 0.5363, 0.25], ["Se", "4c", 0, 0.8619, 0.25], ["Se", "8f", 0, 0.1982, 0.0974]]}}, "structure": {"cell": {"a": 4.162, "b": 18.023, "c": 11.645}, "sites": [["La", "4a", 0, 0.1131, 0], ["La", "4a", 0, 0.1199, 0.3792], ["Cu", "4a", 0, 0.2519, 0.5667], ["Al", "4a", 0, 0.4049, 0.2119], ["Se", "4a", 0, 0.0419, 0.6315], ["Se", "4a", 0, 0.3035, 0.3511], ["Se", "4a", 0, 0.311, 0.0443], ["Se", "4a", 0, 0.3575, 0.686], ["Se", "4a", 0, 0.4917, 0.3885]], "relaxed_in": "r²SCAN", "starting_structure": "a calculated one from the Alexandria database"}, "ground_state": {"method": "r²SCAN", "program": "dft", "energy_above_hull_meV_per_atom": 29, "magnetic_order": "none"}, "notes_on_the_results": {"notes": ["The shifts of the crystal's sites run from the reference to the crystal, and are measured from the mean of the Se atoms. The largest shift in any direction is 1.26 Å, of Cu.", "The path has a gap at every point that was calculated.", "The search went on to far references, which take a large shear, or a shift of over 1.2 Å for some atom or 0.56 Å as a root mean square. Their paths' values are printed only for comparison, since a real crystal may well not switch by so long a route.", "A far one, in space group C2/c, lies 245 meV per atom above the crystal. Its unrelaxed path's barrier is 245 meV per atom, and it carries 6.6 μC/cm².", "A far one, in space group C2/c, lies 237 meV per atom above the crystal. It gives no polarisation, since it has no gap, or one under 0.15 eV, in r²SCAN (whose gaps are usually too narrow)."]}, "run_times": {"this_property": ["r²SCAN relaxation (18 atoms, 24 k-points, 8 steps): 69 s on 4 vCPUs (Intel Xeon).", "r²SCAN relaxation, 5 runs (18 atoms): from 11 s (20 k-points, 2 steps) to 43 s (108 k-points, 5 steps) on 16 vCPUs (Intel Xeon), summing to 2.3 min.", "r²SCAN single point (18 atoms, 120 k-points): 63 s on 4 vCPUs (Intel Xeon).", "r²SCAN single point, 2 runs (18 atoms): 14 s (108 k-points) and 29 s (240 k-points) on 16 vCPUs.", "r²SCAN single point with band energies, 4 runs (18 atoms): from 14 s (81 k-points, bands at 17 k-points) to 32 s (81 k-points, bands at 86 k-points) on 16 vCPUs, summing to 76 s.", "r²SCAN single point with band energies, 3 runs (18 atoms, 20 k-points, bands at 17 k-points): 57 to 81 s each on 4 vCPUs (Intel Xeon), summing to 3.5 min.", "r²SCAN single point with Berry-phase polarisation, 7 runs (18 atoms, 108 k-points): 62 to 98 s each on 4 vCPUs (Intel Xeon), summing to 10 min.", "r²SCAN single point with Berry-phase polarisation, 10 runs (18 atoms, 108 k-points): 22 to 48 s each on 16 vCPUs (Intel Xeon), summing to 5.8 min.", "The learned potential PET-OMat, screening of polarisation-switching paths (18 atoms, 3 paths): 26 s on 4 vCPUs (AMD EPYC).", "Together these used 3.8 vCPU-hours."]}}